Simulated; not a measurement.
{"property": "capture of carriers at a defect's level", "host": "quartz-type GeO₂", "formula": "GeO2", "space_group": "P3_121", "defect": "Mg on a site of Ge", "symbol": "Mg_Ge", "level": "(+2/+1)", "method": "Every value is calculated by DFT, and not measured, in our plane-wave PAW DFT code. Each is under its method's name: the screened hybrid HSE06; DD-r²SCAN, which is r²SCAN with a share of 1/ε∞ = 0.339 of unscreened exact exchange; the middle-range hybrid HISS; or plain r²SCAN, whose gap is too narrow. The cell has 126 sites, on r²SCAN's lattice, with one mean-value k-point and smooth cutoffs centred on 510 eV (HSE06 and HISS) and 540 eV (DD-r²SCAN and r²SCAN). Each charge's start came from a search of many sites, shapes and spins in r²SCAN and HSE06, on an earlier build. HSE06 relaxed those starts. To find two states that a downhill path joins, one charge's structure is then given the other charge and relaxed. Each method relaxed both states at those spins, and followed each along the line through the minima, with closed shells kept unpolarised. Lower electronic states were searched for at both minima's structures, and not at the other points. The points take a looser SCF tolerance than the default, which moved a test's energy by under 0.2 meV. Where the carrier leaves its orbital on the defect, the difference of the two curves is extended as a straight line. Levels have Kumagai and Oba's correction (Phys. Rev. B 89, 195205), and count from that method's own band edges. The ions beyond the cell are added, as a second vibration that a point charge displaces, to the relaxation energies, Huang–Rhys factors, light, barriers and cross-sections. Cross-sections follow Alkauskas, Yan and Van de Walle (Phys. Rev. B 90, 075202), on each method's anharmonic curves. All take HSE06's electron–phonon coupling with the bands within 26 meV of the edge, uncorrected for the cell's charge, and a point charge's Sommerfeld factor at HSE06's harmonic mean mass. That analysis is by our own code. There is no spin–orbit coupling, dispersion term, vibrational entropy or narrowing of the gap by vibrations.", "lab_check": {"result": "This kind missed most of the marks that were set before it was compared with measurements. Only its levels passed. The figures are HSE06's, mostly for Si, Ge and GaN, and no gate oxide or silicon nitride was checked.", "levels": "Passed in HSE06 and DD-r²SCAN, and missed in the other two. 55 of 57 were found, and missed by 0.13 eV on average (10% of the gap), and by up to 0.67. DD-r²SCAN's missed by 0.13, HISS's by 0.18 and r²SCAN's by 0.28. Differences within a host missed by 0.14 eV, which is 90% of their mean size, though those over 0.2 eV had the right sign in 93% of pairs. The only three in oxides (Ga₂O₃ and ZnO) were all about 0.4 eV too shallow (34 to 71% of their depth). HSE06's gaps of GaN and AlN are 8% too narrow, and the other hybrids' 5 to 16% too wide. Oxides' gaps may be further off.", "relaxation_energies": "Missed. 20 were too large by 0.17 eV on average (53% of the measured mean), as an offset and not a factor, and the other hybrids' were larger still. In GaN about 0.07 eV of that comes from how the measured ones are defined. Changes within a host were good to 28%, and those over 0.1 eV had the right sign in 96% of pairs. Ten phonon energies were 37% too low, largely as they leave out the ions beyond the cell.", "light": "Missed. All 16 energies were too low, by 0.45 eV on average (17%; DD-r²SCAN's missed by 12% and HISS's by 11%) and by up to 1.3 in ZnO, though changes over 0.2 eV within a host all had the right sign. Ten widths in GaN were within 11% on average, but their order was unreliable.", "cross_sections": "Missed badly. 30 of 44 got a value. The 16 that release under three times their relaxation energy were off by a median factor of 10, and by up to 10⁵. The other 14 were off by a median factor of about 6,000, and by up to 10¹⁰ or more, nearly all too low, as were all 7 at attractive centres.", "barriers": "Missed. The cross-sections' own had a value for only 11, which missed by 0.02 eV on average, or as much as their size. Of the 16 classical barriers on the curves, 8 were under 0.1 eV, and the rest were 0.12 to 2.3 eV. So a high barrier or a small cross-section here doesn't show that the real capture is slow."}, "known_error": "A random sample, of 69 levels of 25 defects, was repeated in HSE06 in a cell about twice as large, at one k-point. In gaps over 2 eV the levels moved by 0.3% of the gap on average, the relaxation energies by 1.5% of their mean and the barriers by 5% of theirs. In narrower gaps those were 1.3%, 7% and 27%, the last mostly in a few cases. Cross-sections typically moved under twofold, but at worst by over 10⁵ (in Ge). By the later, fuller set of those repeats, about one in nine distances between the minima, and one in seven Huang–Rhys factors, moved by 10% or more. Searching 26 crossings in all coordinates changed their barriers by about 20% of their mean, and lowered 5 by over 0.1 eV. In a small cell, VASP's HSE06 repeated 172 sums of the two relaxation energies to 0.3% of their mean in the wider gaps, and to 0.5% in the narrower. In one more it ended in another electronic state, and was 55% higher. A barrier that rests on an extended curve is rough. Searching 61 defects again, with three times the random moves, found a lower state at 7 of their 183 stable charges (4%).", "definitions": "Q is the mass-weighted distance along the straight line from the higher charge's minimum (x = 0) to the lower's (x = 1). A charge's relaxation energy is its energy at the other's structure above its own minimum. Its phonon energy is from the cell's curvature along Q about that minimum, and its Huang–Rhys factor counts the phonons in its relaxation. A barrier on the curves is the least classical energy at which the two states meet, with the carrier at its band's edge. Tunnelling or a crossing off the line can make a real activation energy far lower, and a repulsive centre's field adds to it. Marcus's is (released − λ)²/4λ, for the mean relaxation energy λ, where the two are within twofold. A capture is inverted if it releases more than the final charge's relaxation energy. Light's energies are vertical ones, between the level and that band's edge. They're given where they lie in the gap and both charges keep the carrier on the defect, and don't show that it glows. A width is at half height, for a Gaussian. It takes one vibration along the line for all those in the cell, and so is narrower than they would give wherever soft and stiff ones both take part. A cross-section is for direct capture by many phonons alone, into one final structure, and is the coefficient over √(3kT/m), with the density-of-states mass. It leaves out capture through excited or hydrogen-like states, other vibrations, Auger capture and light, so a real one can be far larger. The carrier is taken to be in its band, though many oxides trap holes by themselves. A host's atom between the sites, with an empty site beside it, has sometimes just swung aside by about 1 Å, with its bonds whole. A small v is a vacancy.", "notes_with_values_in_HSE06_unless_they_name_another_method": ["Some of these results are doubtful; see the notes after them."], "band_gap_eV": {"HSE06": 5.58, "DD-r²SCAN": 7.82, "HISS": 6.91, "r²SCAN": 4.22}, "level_above_valence_band_eV": {"HSE06": 0.55, "DD-r²SCAN": 1.88, "HISS": 1.25, "r²SCAN": -0.4}, "distance_between_the_minima_u½Å": {"HSE06": 3.14, "DD-r²SCAN": 3.24, "HISS": 3.23, "r²SCAN": 2.71}, "longest_move_of_an_atom_Å": {"HSE06": 0.26, "DD-r²SCAN": 0.26, "HISS": 0.26, "r²SCAN": 0.17}, "part_of_each_relaxation_energy_from_ions_beyond_the_cell_eV": 0.29, "states": [{"charge": 2, "net_spin_μB": 4, "structure_in_HSE06": "One Mg lies on a 4-fold site of Ge, with 4 O at 1.95 to 1.99 Å.", "relaxation_is_a_rough_one_from_an_extended_curve_in": "r²SCAN", "relaxation_energy_eV": {"HSE06": 1.03, "DD-r²SCAN": 1.33, "HISS": 1.33, "r²SCAN": 0.56}, "phonon_energy_meV": {"HSE06": 24, "DD-r²SCAN": 27, "HISS": 27, "r²SCAN": 18}, "Huang_Rhys_factor": {"HSE06": 34.0, "DD-r²SCAN": 42.0, "HISS": 42.0, "r²SCAN": 18.0}}, {"charge": 1, "net_spin_μB": 3, "structure_in_HSE06": "One Mg lies on a 4-fold site of Ge, with 4 O at 1.84 to 1.98 Å.", "relaxation_energy_eV": {"HSE06": 0.94, "DD-r²SCAN": 1.38, "HISS": 1.38, "r²SCAN": 0.65}, "phonon_energy_meV": {"HSE06": 28, "DD-r²SCAN": 33, "HISS": 33, "r²SCAN": 22}, "Huang_Rhys_factor": {"HSE06": 26.0, "DD-r²SCAN": 37.0, "HISS": 37.0, "r²SCAN": 19.0}}], "electron_capture": {"reaction": "Mg_Ge(+2) + e⁻ → Mg_Ge(+1)", "centre": "attractive", "energy_released_eV": {"HSE06": 5.03, "DD-r²SCAN": 5.94, "HISS": 5.66, "r²SCAN": 4.62}, "barrier_rests_on_an_extended_curve_in": "HSE06, DD-r²SCAN, HISS and r²SCAN", "barrier_on_the_curves_eV": {"HSE06": "over 2.5", "DD-r²SCAN": "over 2.5", "HISS": "over 2.5", "r²SCAN": "over 2.5"}, "Marcus's_barrier_eV": {"HSE06": "over 2.5", "DD-r²SCAN": "over 2.5", "HISS": "over 2.5", "r²SCAN": "over 2.5"}, "emitted_light_eV": {"HSE06": 4.09, "DD-r²SCAN": 4.56, "HISS": 4.28, "r²SCAN": 3.98}, "its_width_at_0_K_eV": {"HSE06": 0.44, "DD-r²SCAN": 0.54, "HISS": 0.53, "r²SCAN": 0.42}, "absorbed_light_that_frees_the_carrier_eV": {"DD-r²SCAN": 7.27}, "doubts_on_the_cross_section": "In HSE06 the capture releases over three times its relaxation energy, where one vibration gives far too little, and other routes usually take over. The coupling along the line is very weak, as it is where symmetry forbids it, so other vibrations, or a band just past the edge, may carry the capture. An attractive centre often captures much faster through its hydrogen-like states.", "direct_multiphonon_cross_section_at_300_K_cm²": {"HSE06": "under 1e-24", "DD-r²SCAN": "under 1e-24", "HISS": "under 1e-24", "r²SCAN": "under 1e-24"}, "in_HSE06": {"coupling_eV_per_u½Å": 0.0002, "coupling_taken_at": "Mg_Ge(+1)", "Sommerfeld_factor_at_300_K": 35.0}}, "hole_capture": {"reaction": "Mg_Ge(+1) + h⁺ → Mg_Ge(+2)", "centre": "repulsive", "energy_released_eV": {"HSE06": 0.55, "DD-r²SCAN": 1.88, "HISS": 1.25, "r²SCAN": -0.4}, "barrier_on_the_curves_eV": {"HSE06": 0.06, "DD-r²SCAN": 0.07, "HISS": 0.0}, "Marcus's_barrier_eV": {"HSE06": 0.05, "DD-r²SCAN": 0.05, "HISS": 0.0, "r²SCAN": 0.42}, "emitted_light_eV": {"DD-r²SCAN": 0.56}, "absorbed_light_that_frees_the_carrier_eV": {"HSE06": 1.49, "DD-r²SCAN": 3.26, "HISS": 2.63, "r²SCAN": 0.24}, "doubts_on_the_cross_section": "A point charge overstates the repulsion of so heavy or weakly screened a carrier.", "direct_multiphonon_cross_section_at_300_K_cm²": {"HSE06": "under 1e-24", "DD-r²SCAN": "under 1e-24", "HISS": 1.6e-24, "r²SCAN": "under 1e-24"}, "in_HSE06": {"coupling_eV_per_u½Å": 0.0034, "coupling_taken_at": "Mg_Ge(+2)", "Sommerfeld_factor_at_300_K": 2.2e-09}}, "agreement_between_methods": {"the_level_lies": {"in the gap's lower half": "HSE06, DD-r²SCAN and HISS", "outside the gap": "r²SCAN"}, "the_lower_barrier_on_the_curves_is": {"the hole's": "HSE06, DD-r²SCAN, HISS and r²SCAN"}, "the_electron's_capture_is": {"inverted": "HSE06, DD-r²SCAN, HISS and r²SCAN"}, "the_hole's_capture_is": {"not inverted": "HSE06, HISS and r²SCAN", "inverted": "DD-r²SCAN"}, "range_of_λ_among_the_hybrids_as_percent_of_its_mean": 30}, "atoms_in_HSE06": {"orbital_that_takes_the_carrier": "By Löwdin's projections at x = 0.5 and one k-point, which can make like atoms differ, it has 62% on O3 (mostly p) and 18% on O4 (mostly p), and 2% on the half of the atoms that is furthest from the defect.", "bonds_and_near_distances_that_change_most_Å_from_+2_to_+1": ["O3–Mg1 1.987 → 1.841", "Ge1–O3 1.832 → 1.698", "Ge1–O6 1.717 → 1.762", "Ge1–O5 1.731 → 1.767", "Ge1–O7 1.709 → 1.742", "Ge2–O5 1.762 → 1.732"], "columns": "atom | place at x = 0, in Å from the defect's middle | move to x = 1, in Å | moments at x = 0 and 1, in μB | Bader charges likewise", "nearest_atoms": ["Mg1 | 0.00 0.00 0.00 | -0.05 -0.07 0.04 | 0.07 0.04 | 1.77 1.76", "O1 | 1.76 0.22 -0.80 | -0.04 0.01 0.02 | 0.86 0.86 | -0.78 -0.77", "O2 | -0.75 1.64 0.75 | 0.04 0.04 -0.04 | 0.86 0.86 | -0.78 -0.77", "O3 | -0.26 -1.36 1.43 | -0.09 0.09 -0.03 | 0.88 0.11 | -0.75 -1.34", "O4 | -1.09 -0.84 -1.44 | 0.03 -0.01 -0.04 | 0.89 0.82 | -0.75 -0.80", "O5 | 1.74 -2.94 0.51 | -0.01 0.03 0.01 | 0.02 0.00 | -1.28 -1.30", "Ge1 | 0.85 -2.71 1.98 | -0.18 0.18 -0.09 | 0.03 0.00 | 2.57 2.57", "O6 | 1.77 -2.11 3.31 | -0.04 -0.03 -0.05 | 0.02 0.00 | -1.28 -1.29", "O7 | -0.22 -3.95 2.45 | -0.02 0.03 -0.05 | 0.00 0.00 | -1.28 -1.30", "Ge2 | 2.39 -4.49 -0.04 | -0.03 0.05 0.05 | 0.00 0.00 | 2.60 2.60"]}, "curves_in_HSE06": {"columns": "x | Q in u½Å | the cell's energy in eV above its own minimum, of Mg_Ge(+2) | of Mg_Ge(+1). Brackets mark a point that the curve leaves out, as one charge's electrons are changing their state there or before it, and a dash one that wasn't obtained.", "points": ["-2.10 | -6.59 | 2.581 | –", "-1.50 | -4.72 | 1.384 | –", "-0.95 | -2.99 | 0.582 | (1.761)", "-0.44 | -1.38 | 0.130 | 1.094", "0.00 | 0.00 | 0.000 | 0.647", "0.25 | 0.78 | 0.045 | 0.407", "0.50 | 1.57 | 0.183 | 0.199", "0.75 | 2.35 | 0.417 | 0.054", "1.00 | 3.14 | 0.737 | 0.000", "1.41 | 4.43 | (1.314) | 0.173", "1.75 | 5.51 | – | 0.625", "2.10 | 6.59 | – | 1.423", "2.45 | 7.68 | – | 2.624"]}, "host_crystal": {"primitive_cell_Å": ["4.9873 0.0000 0.0000", "-2.4936 4.3191 0.0000", "0.0000 0.0000 5.6746"], "supercell_matrix": [[0, 1, -2], [2, -1, 0], [-3, -2, 0]], "nearest_image_Å": 12.4, "means_over_directions_in_r²SCAN": {"optical_permittivity": 2.95, "static_permittivity": 5.92, "mean_longitudinal_optical_phonon_meV": 88}, "masses_of_one_band_and_valley_in_HSE06": {"electron": {"density_of_states": 0.41, "harmonic_mean": 0.41}, "hole": {"density_of_states": 10.0, "harmonic_mean": 4.3}}}, "notes_on_the_results": {"notes_with_values_in_HSE06_unless_they_name_another_method": ["This Mg_Ge(+2) lies 0.12 eV above the lowest that was found at that charge, and so is metastable. The level between the two charges' lowest states is at -0.14 eV from the valence band's edge.", "The search for starts, in HSE06 or r²SCAN, met a state well under its own lowest Mg_Ge(+2), at this charge or another, in which the host had rearranged further or another defect had formed. That state wasn't taken as a start.", "This Mg_Ge(+1) lies 0.82 eV above the lowest that was found at that charge, which has a net spin of 1 μB against this one's 3. The level between the two charges' lowest states is at -0.14 eV from the valence band's edge.", "The search for starts, in HSE06 or r²SCAN, met a state well under its own lowest Mg_Ge(+1), at this charge or another, in which the host had rearranged further or another defect had formed. That state wasn't taken as a start.", "One carrier changes the net spin by only 1 μB, so no single capture joins the two charges' lowest states.", "In HSE06 the carrier moves to other atoms on the way to the conduction band, and the curves follow it. Its first orbital might give a lower barrier.", "In r²SCAN the level lies outside the gap, so one of the two charges would give up its carrier to a band."]}, "run_times": ["HSE06 relaxation and search for lower electronic states in our DFT code, 4 runs (126 atoms): 32 to 45 s each on one H100.", "HSE06 in our DFT code: both charges' relaxations, the points of both curves, and the searches for lower electronic states (126 atoms): 213 s on one H100.", "HSE06 relaxation of the perfect supercell, and band edges in the primitive cell, in our DFT code (126 atoms): 12 s on one H100.", "HSE06 electron–phonon couplings with the band edges in our DFT code (126 atoms): 170 s on one H100.", "DD-r²SCAN in our DFT code: both charges' relaxations, the points of both curves, and the searches for lower electronic states (126 atoms): 372 s on one H100.", "DD-r²SCAN relaxation of the perfect supercell, and band edges in the primitive cell, in our DFT code (126 atoms): 15 s on one H100.", "HISS in our DFT code: both charges' relaxations, the points of both curves, and the searches for lower electronic states (126 atoms): 306 s on one H100.", "HISS relaxation of the perfect supercell, and band edges in the primitive cell, in our DFT code (126 atoms): 29 s on one H100.", "r²SCAN in our DFT code: both charges' relaxations, the points of both curves, and the searches for lower electronic states (126 atoms): 966 s on 32 vCPUs (AMD EPYC 9755).", "r²SCAN relaxation of the perfect supercell, and band edges in the primitive cell, in our DFT code (126 atoms): 13 s on 32 vCPUs (AMD EPYC)."]}